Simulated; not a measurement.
{"fragment": "HCOO", "formula": "CHO2", "covered_by": "F*, 10 in the cell, or 9.9 a nm²", "face": "Rh(111)", "about": "Part of a network of reactions for the thermal atomic layer deposition of Rh on itself. The slab was cut from the crystal at rev-vdW-DF2's lattice (a = 3.811 Å), and is 6.6 Å thick, with its lowest 50% of atoms held. In rev-vdW-DF2's tests of this slab with Cl, CO and an adatom, a finer k-mesh than the energies' moved an energy of adsorption by up to 0.01 eV (0.6%), a wider cell (where the site was the same) by 0.04 eV (2.1%), and more held layers by 0.06 eV (3.0%), where the percentages are of those energies' mean size. The clean slab has no moment in rev-vdW-DF2, but r²SCAN+rVV10 has a magnetic state that is 3 meV an atom lower, which isn't used.", "method": "Plane-wave PAW DFT in our DFT code. rev-vdW-DF2 made the structures and vibrations, from starts that learned potentials proposed, and r²SCAN+rVV10, optB88-vdW and RPBE are single points on those structures. optB88-vdW is close kin to rev-vdW-DF2, so their agreement shows little. RPBE has no dispersion, so it binds large fragments too weakly, to the slab and to each other. A star marks what is adsorbed. Energies are electronic, with no zero-point energy unless they say so. PET-MAD ran with D3 dispersion. The slab is Rh64, with its lowest 32 atoms held, in a cell of 1.01 nm² by 22.5 Å, with a dipole correction. Its k-mesh is 2×2 shifted for structures and 3×3 shifted for energies, which are extrapolated from a Gaussian smearing of 0.2 eV. Each energy had a search for lower electronic states. rev-vdW-DF2's also tested for a magnet, and the other methods have spin only where it found one. In a bond or a structure the slab's atoms are marked (s) and the layer's (l), and z is from the slab's highest atom under the layer alone. Atoms count as bonded within 1.22 times the sum of their covalent radii plus 0.1 Å, and hollows of different stacking aren't told apart. Wavenumbers are with the slab held still, so by the reduced mass the stretch of a bond to one of its atoms is too low, by up to about half where that atom is much the lighter. The layer is held still too, so the stretch of a heavy atom's bond to one of its light atoms can be several times too low. The layer's copies are spectators, and whatever the equation names is added to them. Every structure has that same count, which stay whole on the slab but are arranged anew, and its energy is taken against the layer alone, as its own search arranged it, which needn't be the lowest way. What is added can squeeze the spectators into the rest of a small cell, which can cost more than on a wide face at this coverage. Only a metal atom that is added, bare or in a complex, may bond to spectators, and not if one of its ligands is their like. Any other bond to one counts as another species, and so as another step. Whether such a layer would form, or last at a process's temperature, isn't tested here.", "the_layer_alone_in_rev-vdW-DF2": {"copies_by_their_bonds": {"F to 2 Rh": 4, "F to 1 Rh": 3, "F to 3 Rh": 3}}, "known_errors": ["Against 9 binding energies of H, O and small molecules on Ru, Rh and Ir, derived from measurements, the mean absolute error was 0.33 eV (29% of the mean size) in rev-vdW-DF2, 0.49 (43%) in r²SCAN+rVV10, 0.33 (29%) in optB88-vdW and 0.29 (25%) in RPBE. In rev-vdW-DF2, all of them were too strong. RPBE's error is mostly that of NH₃ and two alkanes, which it binds too weakly or not at all. In rev-vdW-DF2, 7 differences between them of over 0.2 eV (0.61 on average) were 25% off, and 100% had the right sign. So rev-vdW-DF2 missed our pass mark (0.2 eV and 25%, with differences under 50% off and 85% right in sign). Trends between faces are barely tested. No measured case had a halogen, a precursor or a large ligand, or was on Mo or a compound.", "That check is of clean faces. Among spectators only two values were checked, water's binding among O on Ru and CO's barrier to burning among O on Rh (with 0.44 of a layer, against the measured 0.5), and the mean absolute error was 0.18 eV (20% of the mean size) in rev-vdW-DF2, 0.33 (37%) in r²SCAN+rVV10, 0.18 (21%) in optB88-vdW and 0.27 (30%) in RPBE. These are too few for a pass.", "A lower arrangement may exist. A fragment that is no step's reactant has seldom had such a start.", "Of 161 random states and tops on covered faces, a search twice as long from another seed found one lower by over 0.1 eV for 29 (18%), by 1.12 eV at most, and only a higher one for 25. It found one for 1 of the 2 that had none.", "In 14 random cases with no spin in the narrower cells, VASP's r²SCAN+rVV10 gave the saddles' heights over their two ends within 0.008 eV of this program's on average (1.0% of their mean size), and 0.04 eV at worst."], "search": "The learned potential PET-MAD relaxed 72 starts, and then 32 changes to the lowest. Some were set aside, as it bonded to a spectator (4 starts). Another learned potential relaxed the lowest again. DFT relaxed 4 of the proposed structures.", "reaction": "2 H2O(g) + CH4(g) → HCOO* + 3.5 H2(g)", "its_energy_eV": {"covered": {"rev-vdW-DF2": 1.34, "r²SCAN+rVV10": 1.44, "optB88-vdW": 1.2, "RPBE": 2.55, "range": "1.35 eV, 83% of their mean size (0.24 eV without RPBE)", "signs": "agree"}, "clean": {"rev-vdW-DF2": 1.13, "r²SCAN+rVV10": 1.17, "optB88-vdW": 0.98, "RPBE": 2.0}}, "rise_from_the_clean_face_eV": {"rev-vdW-DF2": 0.21, "r²SCAN+rVV10": 0.27, "optB88-vdW": 0.21, "RPBE": 0.55, "range": "0.34 eV, 110% of their mean size (0.06 eV without RPBE)", "signs": "agree"}, "in_rev-vdW-DF2": {"bonded": "O to 1 Rh (×2)", "bonded_on_the_clean_face": "O to 1 Rh (×2)", "bonds_to_the_slab_Å": {"O1–Rh(s)": [2.03], "O4–Rh(s)": [2.03]}, "own_bonds_Å": {"O1–C2": 1.27, "C2–H3": 1.1, "C2–O4": 1.27}, "bader_charge_e": -0.28, "bader_charges_e": {"O1": -1.01, "C2": 1.59, "H3": 0.14, "O4": -1.0}, "work_function_eV": {"the_layer_alone": 7.8, "with_it": 7.32}, "wavenumbers_cm-1": "141 156 203 336 370 397 737 954 1289 1300 1441 3006", "to_the_nearest_spectators_Å": ["C2–F(l) 2.69", "C2–F(l) 2.71", "O1–F(l) 2.88"], "structure_Å": "O1 0.00 0.00 2.01; C2 -0.56 0.99 2.58; H3 -0.55 1.00 3.68; O4 -1.13 1.97 2.01; Rh(s) 0.13 -0.15 0.00; Rh(s) -1.19 2.14 -0.01; F(l) -2.82 -0.30 1.87; F(l) 1.71 2.30 1.87; F(l) 2.86 -0.31 1.86"}, "run_times": ["a search for a fragment's layers with the learned potential PET-MAD (88 atoms): 1,709 s on 16 vCPUs (AMD EPYC).", "anneals by molecular dynamics, and relaxations with a learned potential, and not DFT (74 atoms): 104 s on one shared H100.", "relaxations with a learned potential, and not DFT, 2 runs (74 to 78 atoms): 1 to 2 s each on one shared H100.", "rev-vdW-DF2 relaxation of a slab in our DFT code, 8 runs (74 to 78 atoms): 43 to 98 s each on 16 vCPUs (AMD EPYC, Intel Xeon).", "rev-vdW-DF2 single point on a slab in our DFT code, with a search for lower electronic states, 3 runs (74 to 78 atoms): 16 to 364 s each on 16 vCPUs (AMD EPYC, Intel Xeon).", "a search for a fragment's poses with the learned potential PET-MAD (68 atoms): 544 s on 16 vCPUs (AMD EPYC).", "a search for a fragment's poses among spectators with the learned potential PET-MAD (78 atoms): 313 s on 16 vCPUs (Intel Xeon).", "r²SCAN+rVV10 single point on a slab in our DFT code, with a search for lower electronic states, 2 runs (74 to 78 atoms): 117 to 385 s each on 16 vCPUs (AMD EPYC, Intel Xeon).", "optB88-vdW single point on a slab in our DFT code, with a search for lower electronic states, 2 runs (74 to 78 atoms): 38 to 116 s each on 16 vCPUs (AMD EPYC, Intel Xeon).", "RPBE single point on a slab in our DFT code, with a search for lower electronic states, 2 runs (74 to 78 atoms): 30 to 45 s each on 16 vCPUs (AMD EPYC).", "rev-vdW-DF2 force constants of an adsorbate by finite differences in our DFT code (78 atoms): 713 s on 16 vCPUs (Intel Xeon)."]}